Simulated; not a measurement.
{"step": "CH* → C* + H*", "face": "hexagonal MoSi₂(10-11)", "about": "Part of a network of reactions for the thermal atomic layer deposition of MoSi2 on itself. The slab was cut from the crystal at rev-vdW-DF2's lattice (a = 4.612, c = 6.600 Å), and is 6.8 Å thick, with its lowest 45% of atoms held and Si outermost. In rev-vdW-DF2 it had the lowest surface energy, by only 0.7%, of 24 endings of 6 low-index faces that aren't polar, each in its smallest cell, at chemical potentials midway between those of the film's equilibria with its two neighbouring solids. In rev-vdW-DF2's tests of this slab with Cl, CO and an adatom, a finer k-mesh than the energies' moved an energy of adsorption by up to 0.02 eV (1.5%), a wider cell (where the site was the same) by 0.02 eV (1.3%), and more held layers by 0.03 eV (2.0%), where the percentages are of those energies' mean size. The solid MoSi2 of a cycle's reactions is the usual form, against which this one's static energy is +0.028 eV an atom in rev-vdW-DF2. The film is taken to be this form of the crystal, though it may grow in another, or be amorphous.", "method": "Plane-wave PAW DFT in our DFT code. rev-vdW-DF2 made the structures and vibrations, from starts that learned potentials proposed, and r²SCAN+rVV10, optB88-vdW and RPBE are single points on those structures. optB88-vdW is close kin to rev-vdW-DF2, so their agreement shows little, and RPBE has no dispersion, so it binds large fragments too weakly. A star marks what is adsorbed. Each fragment is alone in its cell on a clean face, where a film that grows is crowded and rough. Energies are electronic, with no zero-point energy unless they say so. The slab is Mo18Si42, with its lowest 27 atoms held, in a cell of 1.07 nm² by 22.5 Å, with a dipole correction. Its k-mesh is 2×2 shifted for structures and 3×3 for energies, which are extrapolated from a Gaussian smearing of 0.2 eV. Each energy had a search for lower electronic states. rev-vdW-DF2's also tested for a magnet, and the other methods have spin only where it found one. Wavenumbers are with the slab held still, so by the reduced mass the stretch of a bond to one of its atoms is too low, by up to about half where that atom is much the lighter. Reactants and products are each at their lowest found, and apart, from runs that aren't among those timed here. Atoms count as bonded within 1.22 times the sum of their covalent radii plus 0.1 Å, and hollows of different stacking aren't told apart.", "search": "The learned potential PET-MAD began 18 scans and 40 guesses with the bonds half made, and refined the lowest, which it also tried at 24 other places. Another learned potential climbed from 32 copies of the lowest tops. DFT tried 4 of the lowest paths, and a lower one may exist. Moves between sites and conformers are taken to be faster than the step. One calculator jumped between all these structures, which is the likely cause of any warning on its trajectory's energy.", "known_errors": ["Against 15 barriers of small molecules on Ru, Rh, Ir and NiAl, derived from measurements (three are those of functionals that match molecular beams, one of them RPBE), the mean absolute error was 0.41 eV (46% of the mean size) in rev-vdW-DF2, 0.50 (55%) in r²SCAN+rVV10, 0.35 (39%) in optB88-vdW and 0.16 (18%) in RPBE. On average rev-vdW-DF2 put the 7 from the gas 0.56 eV (77%) too low, the 5 splittings on the surface 0.29 eV (31%) too low and the 3 recombinations 0.28 eV (22%) too high. In rev-vdW-DF2, 29 differences between them of over 0.2 eV (0.87 on average) were 58% off, and 86% had the right sign. So rev-vdW-DF2 missed our pass mark (0.2 eV and 25%, with differences under 50% off and 85% right in sign). RPBE met it. Trends between faces are barely tested. No measured case had a halogen, a precursor or a large ligand, or was on Mo or a silicide.", "A random 162 steps were searched again on PET-MAD alone, about three times as hard and from another seed. In rev-vdW-DF2 its top was over 0.1 eV lower (about 14% of a typical barrier) in 24, and that much higher in 11. Only 10 of the lower ones were converged saddles that lead to the products, and those were at most 0.5 eV lower.", "As a test of the program alone, VASP made r²SCAN+rVV10 single points on the same structures for 1099 steps of smaller fragments without spin. Its barriers differed from our DFT code's by a mean 0.004 eV (0.6% of their mean size), and by at most 0.03."], "outcome": "The top is a saddle that was converged on DFT's forces, with a negative curvature along its mode. DFT relaxations from its two sides gave the structures before and after it. Those could stop at 0.05 eV/Å, so either may be a shelf and no true minimum.", "top_above_the_reactants_eV": {"rev-vdW-DF2": 1.59, "r²SCAN+rVV10": 1.7, "optB88-vdW": 1.66, "RPBE": 1.69, "range": "0.11 eV, 7% of their mean size (0.11 eV without RPBE)"}, "reaction_energy_eV": {"rev-vdW-DF2": 0.16, "r²SCAN+rVV10": 0.12, "optB88-vdW": 0.15, "RPBE": 0.26, "range": "0.14 eV, 81% of their mean size (0.04 eV without RPBE)", "signs": "agree"}, "rates": {"about": "By transition-state theory, at kT/h over the highest in free energy of the top and the two sides, with no tunnelling, diffusion or count of equivalent paths. Where two fragments meet, a constant is per site, and is to be multiplied by both coverages. The adsorbate's atoms vibrate harmonically on a rigid slab, with imaginary modes and those under 50 cm⁻¹ raised to that, which understates the entropy of what is loosely bound.", "°C": [200, 300, 400], "forward": {"rev-vdW-DF2_zero_point_change_to_the_top_eV": -0.16, "rev-vdW-DF2_prefactor_over_the_top_at_300_°C_per_s": "9.9e+12", "log10_rate_constant_per_s": {"rev-vdW-DF2": [-2.3, 0.4, 2.4], "r²SCAN+rVV10": [-3.5, -0.6, 1.5], "optB88-vdW": [-3.1, -0.2, 1.8], "RPBE": [-3.3, -0.4, 1.6], "range": [1.2, 1.0, 0.9], "range_without_RPBE": [1.2, 1.0, 0.9]}}, "backward": {"rev-vdW-DF2_zero_point_change_to_the_top_eV": -0.07, "rev-vdW-DF2_prefactor_over_the_top_at_300_°C_per_s": "1.2e+13", "log10_rate_constant_per_s": {"rev-vdW-DF2": [-1.5, 1.1, 2.9], "r²SCAN+rVV10": [-3.1, -0.2, 1.8], "optB88-vdW": [-2.4, 0.4, 2.3], "RPBE": [-1.4, 1.1, 3.0], "range": [1.7, 1.3, 1.2], "range_without_RPBE": [1.6, 1.3, 1.1]}}}, "in_rev-vdW-DF2": {"apart": {"CH*": "C to 1 Mo and 3 Si", "C*": "C to 2 Mo and 3 Si", "H*": "H to 1 Mo and 1 Si"}, "along_the_path": {"before": {"eV_against_the_top_on_the_structures_mesh": -1.18, "parting_C1–H2_Å": 1.1, "bonded": "C to 1 Mo and 3 Si"}, "top": {"eV_against_the_top_on_the_structures_mesh": 0.0, "parting_C1–H2_Å": 1.53, "bonded": "C to 2 Mo and 3 Si; H to 1 Mo"}, "after": {"eV_against_the_top_on_the_structures_mesh": -1.33, "parting_C1–H2_Å": 3.02, "bonded": "C to 2 Mo and 3 Si; H to 1 Mo and 1 Si"}}, "at_the_top": {"bonds_to_the_slab_Å": {"C1–Si(s)": [1.88, 1.94, 1.99], "C1–Mo(s)": [2.29, 2.38], "H2–Mo(s)": [1.88]}, "bader_charge_e": -2.12, "bader_charges_e": {"C1": -2.08, "H2": -0.04}, "work_function_eV": {"clean": 5.07, "with_it": 4.8}, "d_band_centre_of_the_bonded_atoms_when_clean_eV": -0.2, "largest_move_of_a_slab_atom_Å": 0.59, "wavenumbers_cm-1": "1151i 378 478 630 658 1386", "structure_Å": "C1 0.00 0.00 -0.09; H2 -0.38 -1.40 0.42; Mo(s) 0.48 0.90 -2.25; Mo(s) 0.38 -1.96 -1.20; Si(s) -1.73 -0.17 -1.07; Si(s) -0.53 1.86 0.00; Si(s) 1.88 -0.11 0.03"}}, "run_times": ["a search for a fragment's poses with the learned potential PET-MAD (62 atoms): 55 s on 16 vCPUs (AMD EPYC).", "a search for a step's saddles with the learned potential PET-MAD (62 atoms): 243 s on 16 vCPUs (AMD EPYC).", "rev-vdW-DF2 search for a saddle and its ends in our DFT code, with the learned potential PET-MAD choosing the steps, 2 runs (62 atoms): 307 to 887 s each on 16 vCPUs (AMD EPYC, Intel Xeon).", "rev-vdW-DF2 relaxation of a slab in our DFT code (60 atoms): 35 s on 16 vCPUs (Intel Xeon).", "rev-vdW-DF2 single point on a slab in our DFT code, with a search for lower electronic states, 3 runs (60 to 62 atoms): 17 to 405 s each on 16 vCPUs (AMD EPYC, Intel Xeon).", "r²SCAN+rVV10 single point on a slab in our DFT code, with a search for lower electronic states, 2 runs (60 to 62 atoms): 61 to 151 s each on 16 vCPUs (AMD EPYC, Intel Xeon).", "optB88-vdW single point on a slab in our DFT code, with a search for lower electronic states, 2 runs (60 to 62 atoms): 55 to 101 s each on 16 vCPUs (Intel Xeon).", "RPBE single point on a slab in our DFT code, with a search for lower electronic states, 2 runs (60 to 62 atoms): 18 to 34 s each on 16 vCPUs (AMD EPYC, Intel Xeon).", "searches for saddles and their ends with a learned potential, and not DFT (62 atoms): 24 s on one shared H100.", "rev-vdW-DF2 force constants of an adsorbate by finite differences in our DFT code (62 atoms): 79 s on 16 vCPUs (AMD EPYC)."]}